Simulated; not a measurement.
{"formula": "HfS2", "space_group": "Fd-3m", "property": "point defect", "of": {"defect": "Cl on S's site"}, "method": {"name": "HSE06 supercell at one k-point, with the atoms held where r²SCAN left them after a search in PBEsol, and corrected for its size", "program": "VASP 6.6.1, with our DFT code for the band gap and the permittivities, and pydefect 0.10.1 for the correction"}, "notes": ["Charges from +1 to −1 were calculated, in a supercell of 48 atoms whose images lie 10.4 Å apart. There, at one mean-value k-point, away from Γ, VASP relaxed seven defect structures with PBEsol, and then, with r²SCAN, the best at each charge that the defect held. A relaxation stops, often at its first step in the second functional, once it is predicted to gain under 4 meV more in the first or 8 meV in the second, and that gain is counted. One that runs out of steps may have up to 50 meV left. The size correction (after Kumagai and Oba) uses a static permittivity of 34.", "Only the nearest neighbours are listed, so longer bonds may be left out.", "A shallow level's depth isn't the hybrid's own, since the model takes its mass and permittivity from the study in r²SCAN."], "caution": "Some of these results are doubtful; see the notes after them.", "structure": {"origin_choice": 2, "cell": {"a": 10.359}, "sites": [["Hf", "16c", 0, 0, 0], ["S", "32e", 0.246, 0.246, 0.246]], "relaxed_in": "r²SCAN", "starting_structure": "a calculated one from the Alexandria database"}, "values": {"host_band_gap_eV": 1.43, "stable_charges": [1, 0], "transition_levels": [{"charges": "+1/0", "above_valence_band_eV": 1.43, "below_conduction_band_eV": 0.0, "kind": "shallow donor"}]}, "ground_state": {"method": "r²SCAN", "program": "our DFT code", "energy_above_hull_meV_per_atom": 9, "magnetic_order": "none"}, "notes_on_the_results": {"notes": ["VASP then ran HSE06 on two of the defect's structures and on the perfect cell, with the atoms held. Those are the states that were stable in r²SCAN or might become so, and the hybrid hasn't tested any other charge. The valence-band top is the perfect cell's highest level, moved by r²SCAN's step from its k-point to the true top, and the gap of 1.4 eV is HSE06's by our DFT code. These values leave out spin–orbit coupling, which narrows the ground state's gap by 0.05 eV.", "As the Fermi level rises through the gap, the defect's charge goes from +1 to 0. (+1/0) is shallow: no deeper state of its electron was found, and a hydrogen-like model with a calculated band mass of 0.37 free-electron masses binds it by under 0.01 eV. No negative state was found to be stable in the gap.", "Counting from the valence-band top, the study from r²SCAN's energies, in the same gap, has (+1/0) shallow, under 0.01 eV from the conduction-band bottom by a hydrogen-like model.", "At a charge of +1, it has 3 Hf at 2.66 to 2.71 Å, where S had 3 Hf at 2.55 Å.", "In HSE06 some of the charge is in a band at a charge of 0, so that state is left out.", "At a charge of −1 the extra electrons spread widely from each of the search's usual starting structures that settled in PBEsol, whose conduction band lies too low. So two distorted starting structures were relaxed again at a k-point where that band lies 0.43 eV higher. None gave a settled structure with those electrons localised in the gap. A DX centre isn't ruled out.", "These further numbers aren't settled. A state at a charge of 0 isn't counted, since some of the charge is in a band. If it is counted, then by HSE06's own states, at +1 and 0, (+1/0) lies 0.30 eV inside the conduction band. The energy of so spread an electron depends on the cell. At its one k-point, the perfect crystal's lowest empty level lies 0.53 eV above the conduction-band bottom, and the electron gains up to 0.12 eV by exchange with itself.", "The remaining notes are on the crystal's structure and ground state.", "The crystal lies 9 meV per atom above another structure of this formula, one from the Materials Project in space group P-3m1.", "At its size, the gap in r²SCAN is typically 20 to 40% too narrow, by our tests, and can be under half the real one."], "on_the_method": {"known_error": "Twenty donors' levels were 0.13 eV from measured ones on average, but the eight deeper than 0.1 eV were 0.3 off and the worst 1.2."}}, "run_times": {"this_property": ["Our DFT code, HSE06 single point (12 atoms, 4×4×4 k-mesh): 33 s on 16 vCPUs (AMD EPYC).", "Our DFT code, r²SCAN single point with band energies (12 atoms, 4×4×4 k-mesh, bands at 4 k-points): 11 s on 4 vCPUs (AMD EPYC).", "Our DFT code, r²SCAN DFPT Γ-point phonons, permittivity and Born charges with their ground state (12 atoms, 5×5×5 k-mesh, further k-points of its own for the field's response): 56 s on 16 vCPUs (AMD EPYC).", "pydefect, finite-size charge corrections, 7 runs: 2 to 3 s each on 4 vCPUs, summing to 17 s.", "Its runs, timed or not, include those on the perfect crystal, and the semilocal search for the defect's structures."]}}